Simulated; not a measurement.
{"formula": "V2AlC", "space_group": "P6_3/mmc", "property": "dilute substitutional solute", "of": {"solute": "Co"}, "method": {"name": "r²SCAN supercell, relaxed in a fixed cell and corrected for its strain", "program": "dft", "known_error": "In pure non-magnetic metals, plain r²SCAN missed 22 measured heats of solution by 0.13 eV on average and up to 0.5, 32 changes of volume by 0.6 Å³ and up to 3.8, with transition metals' the worst, and 18 bindings with a vacancy by 0.07 eV and up to 0.2, and all three heats at saturation were 0.3 to 0.7 eV too high; no compound was checked."}, "notes": ["One atom of Co took the place of one of Al or V or C in a supercell of 96 atoms that repeats every 10.0 Å, and the atoms were relaxed in the fixed cell. Each of three unlike sites was calculated.", "No site between the atoms was calculated. Each relaxation kept its starting symmetry, so a lower form with less would have been missed. Zero-point motion and the entropy of vibrations are left out."], "structure": {"cell": {"a": 2.885, "c": 13.116}, "sites": [["V", "4f", "1/3", "2/3", 0.5856], ["Al", "2c", "1/3", "2/3", 0.25], ["C", "2a", 0, 0, 0]], "relaxed_in": "r²SCAN", "starting_structure": "a calculated one from the Materials Project"}, "values": {"replaces": "Al", "heat_of_solution_from_its_element_eV": 0.5, "chemical_potential_of_the_replaced_atom_for_that_heat_from_its_element_eV": -0.67, "heat_of_solution_at_saturation_eV": 0.93, "change_of_volume_Å3_per_solute_atom": -2.4, "solute_moment_μB": 1.9}, "ground_state": {"method": "r²SCAN", "program": "dft", "energy_above_hull_meV_per_atom": 0, "magnetic_order": "none"}, "notes_on_the_results": {"notes": ["Its heat of solution on Al is 0.50 eV, counted from ferromagnetic fcc Co (space group Fm-3m, lower in r²SCAN than its usual form). That is for the growth of the host that favours the solute most, with a chemical potential, counted from the element at 0 K, of −0.67 eV for Al, in equilibrium with solid V₂C from the Materials Project. It would be 0.86 eV on V and 4.11 eV on C, in the growth that favours each. So those differences aren't site preferences. In a growth in which the host is poorest in Al, the Co prefers the site of Al to that of V by 1.07 eV. In a growth in which the host is poorest in V, the Co prefers the site of V to that of Al by 0.16 eV. In a growth in which the host is poorest in C, the Co prefers the site of Al to that of V by 0.66 eV. At saturation the heat on Al is 0.93 eV, with chemical potentials, counted from the elements at 0 K, of −0.43 eV for Co and −0.67 eV for Al, in equilibrium with solid V₁₂Al₃C₈ from the Materials Project, solid V₂C from the Materials Project and solid Co₂VAl from the Materials Project. The higher that is, the less dissolves. r²SCAN puts the magnetic metal Co too low in energy beside many of its compounds, so a heat that is counted from it may be some tenths of an eV too high, above all where the solute loses its moment.", "Relaxing moves the nearest atoms: 6 V by 0.01 Å inwards on average; 6 Al by 0.07 Å inwards on average. By the cell's stress and the host's bulk modulus, each atom of Co would shrink the crystal by 2.4 Å³, or 20% of a mean atom's volume. The Co has a moment of 1.87 μB. A real solute's may fluctuate or be screened, which this calculation can't show, and its size and heat depend on it. The cell has a net moment of 2.59 μB, along the solute's."]}, "run_times": {"this_property": ["Choice of a supercell: 2 s on 16 vCPUs (Intel Xeon).", "r²SCAN single point, 3 runs (8 atoms, 2,160 k-points): 7 to 13 s each on 4 vCPUs, summing to 32 s.", "r²SCAN single point, 6 runs (96 atoms): from 84 s (18 k-points, spin-polarised) to 9.4 min (180 k-points, spin-polarised) on 16 vCPUs (AMD EPYC), summing to 22 min.", "r²SCAN relaxation in a fixed cell, 10 runs (96 atoms, 18 k-points): from 35 s (4 steps) to 2.9 min (spin-polarised, 6 steps) on 16 vCPUs (AMD EPYC), summing to 16 min.", "Together these used 10 vCPU-hours.", "Its runs, timed or not, include those on the perfect crystal, but not any shared ones behind its elements' energies and its competing phases."]}}